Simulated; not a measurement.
{"formula": "ZnBe3Te4", "space_group": "P-43m", "property": "surface energy and band edges", "of": {"face": "(1 1 0)", "terminations": ["Be2Te2, with ZnBeTe2 at 2.04 Å beneath it as cut", "ZnBeTe2, with Be2Te2 at 2.04 Å beneath it as cut"]}, "method": {"name": "r²SCAN on a slab, with HSE06 for the band edges that are marked so", "program": "dft", "known_error": "In our tests on ten faces, ionisation energies were on average 0.4 eV off in HSE06 and 0.8 in r²SCAN, and up to 1.1 and 1.7 too low (MgO), and seven faces' affinities 0.3 and 0.4 eV off on average, and up to 0.9 and 1.2; the surface energy is untested."}, "notes": ["The band edges are the crystal's own, and leave out the face's states in the gap, which either side may hold.", "The cut breaks 6.4 Be–Te (2.47 Å) and 2.1 Zn–Te (2.60 Å) bonds per nm², for the two new faces together.", "The slab's two sides differ, so its energy and stress are their means, and any pair of numbers is in the order of the terminations.", "The slab is bare and stoichiometric. A learned potential (PET-OMat) chose its cut and starting positions, from which r²SCAN relaxed it, with its middle held. A reconstruction may have been missed.", "The remaining notes are on the crystal's structure and ground state.", "The gap in r²SCAN is typically 20 to 30% too narrow, by our tests.", "With spin–orbit coupling a gap in r²SCAN is usually too narrow, so it needn't be nearer the real one than the gap without."], "values": {"mean_surface_energy_J_per_m2": 0.39, "ionisation_energy_eV": [5.45, 5.36], "electron_affinity_eV": [3.19, 3.1], "ionisation_energy_hse06_eV": [5.7, 5.6], "electron_affinity_hse06_eV": [2.99, 2.88], "empty_surface_states_below_conduction_bottom_eV": 0.21, "mean_tensile_surface_stress_averaged_over_directions_N_per_m": 0.3, "outer_atoms_move_out_from_slab_middle_A": [{"Te": 0.17, "Be": -0.51}, {"Be": -0.53, "Zn": -0.46, "Te": 0.11}]}, "structure": {"cell": {"a": 5.777}, "sites": [["Zn", "1a", 0, 0, 0], ["Be", "3c", 0, 0.5, 0.5], ["Te", "4e", 0.2595, 0.2595, 0.2595]], "relaxed_in": "r²SCAN", "starting_structure": "a calculated one, made by putting other elements into a structure from the Materials Project or the Crystallography Open Database and relaxing it with the learned potential PET-OMat", "slab": {"atoms": 40, "thickness_A": 20.4, "surface_cell": {"a": 5.78, "b": 8.17, "gamma": 90.0}}}, "ground_state": {"method": "r²SCAN", "program": "dft", "energy_above_hull_meV_per_atom": 17, "magnetic_order": "none"}, "notes_on_the_results": {"notes": ["The values leave out spin–orbit coupling, which takes the crystal's gap from 2.26 to 1.98 eV, and can move both band edges."]}, "run_times": {"this_property": ["The learned potential PET-OMat, first guess at the structure, which DFT may not use (8 atoms): 7 s on 4 vCPUs (Intel Xeon).", "The learned potential PET-OMat, screening and relaxations of candidate slabs, 4 runs (at most 128 atoms): from 41 s (1 face) to 2.7 min (9 faces) on 16 vCPUs, summing to 6.0 min.", "r²SCAN single point, 12 runs: from 21 s (40 atoms, 12 k-points, cell with vacuum) to 5.4 min (96 atoms, 21 k-points, cell with vacuum) on 16 vCPUs (AMD EPYC), summing to 23 min.", "r²SCAN single point, 11 runs: from 8 s (8 atoms, 72 k-points) to 1.7 min (8 atoms, 1,300 k-points) on 4 vCPUs (AMD EPYC), summing to 5.5 min.", "r²SCAN relaxation in a fixed cell, 6 runs (cell with vacuum): from 12 s (24 atoms, 9 k-points, 4 steps) to 2.4 min (96 atoms, 4 k-points, 6 steps) on 16 vCPUs (AMD EPYC), summing to 4.7 min.", "r²SCAN single point with band energies, 3 runs (cell with vacuum): from 43 s (32 atoms, 16 k-points, bands at 20 k-points) to 3.5 min (96 atoms, 4 k-points, bands at 12 k-points) on 16 vCPUs (AMD EPYC), summing to 5.3 min.", "r²SCAN single point with band energies, 2 runs (8 atoms, bands at 1 k-point): 6 s (54 k-points) and 6 s (32 k-points) on 4 vCPUs (AMD EPYC).", "HSE06 single point (8 atoms, 54 k-points): 9 s on 16 vCPUs (AMD EPYC).", "HSE06 single point, 2 runs (24 atoms, cell with vacuum): 3.9 min (9 k-points) and 4.0 min (6 k-points) on 16 vCPUs (AMD EPYC).", "HSE06 single point (64 atoms, 2 k-points, cell with vacuum): 40 min on 32 vCPUs (AMD EPYC).", "Together these used 34 vCPU-hours.", "These runs were for 6 cuts of its faces together."]}}